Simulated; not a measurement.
{"formula": "Cu3PS4", "space_group": "Pmn2_1", "property": "phonon spectrum", "method": {"name": "harmonic phonons by finite displacements in r²SCAN", "program": "The DFT code for the forces and phonopy 4.13 for the interpolation, with our own scripts for the force constants and sums", "known_error": "In our tests of r²SCAN on insulators without moments, the highest optical frequency at Γ, without any longitudinal shift, was typically 1.3% from the measured one (91 crystals) and the entropy at 298 K 1.2% (62), with nine in ten within about 6 and 4%, but one soft polar mode was 30% too low."}, "notes": ["The force constants are from frozen waves at 8 distinct wavevectors, on a superlattice that is at least 12 Å across.", "The LO–TO splitting is from Born charges and ε∞ found by perturbation theory with r²SCAN.", "The optical frequencies at Γ are without the shift of the longitudinal modes.", "The sums over the modes are given whether or not the crystal survives to each temperature, and leave out anharmonicity and thermal expansion.", "An instability between the calculated wavevectors could be missed, as could a weak one to a uniform strain.", "The Debye temperature is that of a Debye spectrum with the same mean frequency, and can lie far from the usual one, which rests on the sound waves.", "The dispersion's lines are in the reciprocal axes of the conventional cell, and run from Γ up to the wave that doubles the primitive cell. A point with * is interpolated, which is least sure for the lowest branches, and can make a real mode imaginary. At ζ = 0 the longitudinal modes have their shift for that direction.", "Wavevectors q are in the reciprocal axes of the conventional cell.", "The remaining notes are on the crystal's structure and ground state.", "r²SCAN puts Cu's and Ag's filled d levels too high, so such a compound's gap is typically 0.6 to 1.1 eV too narrow, and can close."], "values": {"has_imaginary_modes": false, "highest_frequency_cm-1": 509, "optical_frequencies_at_gamma_cm-1": [68, 75, 78, 79, 85, 87, 91, 91, 110, 112, 112, 119, 123, 124, 135, 167, 173, 180, 194, 205, 219, 246, 249, 257, 259, 266, 284, 291, 291, 292, 294, 298, 304, 314, 323, 324, 326, 368, 370, 452, 466, 467, 469, 482, 496], "highest_longitudinal_frequency_at_gamma_cm-1": 506, "frequencies_at_zone_boundary_cm-1": {"q = (0, 1/2, 0)": [54, 60, 60, 73, 74, 77, 79, 81, 82, 89, 102, 107, 109, 116, 120, 121, 127, 130, 173, 181, 188, 194, 208, 213, 247, 251, 256, 256, 259, 277, 284, 286, 292, 293, 307, 308, 317, 318, 319, 328, 366, 367, 457, 474, 474, 474, 476, 509], "q = (1/2, 0, 0)": [60, 60, 61, 61, 80, 80, 87, 87, 93, 93, 100, 100, 117, 117, 117, 117, 131, 131, 177, 177, 189, 189, 209, 209, 245, 245, 268, 268, 270, 270, 286, 286, 299, 299, 307, 307, 311, 311, 322, 322, 364, 364, 460, 460, 478, 478, 484, 484], "q = (0, 0, 1/2)": [61, 61, 64, 64, 76, 76, 81, 81, 86, 86, 103, 103, 112, 112, 113, 113, 139, 139, 177, 177, 194, 194, 204, 204, 254, 254, 264, 264, 269, 269, 282, 282, 299, 299, 302, 302, 317, 317, 322, 322, 370, 370, 462, 462, 478, 478, 498, 498], "q = (1/2, 1/2, 0)": [66, 66, 73, 73, 74, 74, 84, 84, 91, 91, 105, 105, 117, 117, 124, 124, 128, 128, 181, 181, 194, 194, 210, 210, 243, 243, 264, 264, 274, 274, 288, 288, 294, 294, 304, 304, 315, 315, 316, 316, 361, 361, 462, 462, 470, 470, 494, 494], "q = (1/2, 1/2, 1/2)": [70, 70, 80, 80, 83, 83, 86, 86, 88, 88, 107, 107, 111, 111, 112, 112, 144, 144, 193, 193, 199, 199, 203, 203, 251, 251, 267, 267, 281, 281, 286, 286, 293, 293, 302, 302, 307, 307, 311, 311, 361, 361, 473, 473, 476, 476, 489, 489], "q = (0, 1/2, 1/2)": [71, 71, 77, 77, 77, 77, 85, 85, 86, 86, 105, 105, 106, 106, 110, 110, 145, 145, 185, 185, 200, 200, 204, 204, 253, 253, 263, 263, 271, 271, 277, 277, 288, 288, 302, 302, 310, 310, 330, 330, 368, 368, 468, 468, 480, 480, 495, 495], "q = (1/2, 0, 1/2)": [73, 73, 79, 79, 79, 79, 84, 84, 84, 84, 107, 107, 109, 109, 117, 117, 140, 140, 185, 185, 197, 197, 204, 204, 247, 247, 268, 268, 276, 276, 288, 288, 296, 296, 304, 304, 311, 311, 313, 313, 366, 366, 466, 466, 472, 472, 492, 492]}, "dispersion_cm-1": {"(ζ, 0, 0)": {"ζ = 0": [0, 0, 0, 68, 75, 78, 79, 85, 87, 91, 91, 110, 112, 112, 119, 123, 124, 135, 171, 173, 180, 194, 205, 219, 246, 249, 257, 259, 266, 284, 291, 292, 292, 294, 298, 304, 314, 323, 324, 326, 368, 370, 466, 467, 469, 477, 482, 496], "ζ = 1/4*": [32, 33, 59, 75, 77, 78, 80, 86, 87, 89, 93, 109, 113, 114, 118, 121, 127, 134, 173, 175, 183, 193, 205, 216, 245, 251, 255, 264, 268, 282, 288, 289, 294, 295, 303, 305, 314, 319, 321, 325, 366, 367, 464, 464, 471, 480, 482, 491], "ζ = 1/2": [60, 60, 61, 61, 80, 80, 87, 87, 93, 93, 100, 100, 117, 117, 117, 117, 131, 131, 177, 177, 189, 189, 209, 209, 245, 245, 268, 268, 270, 270, 286, 286, 299, 299, 307, 307, 311, 311, 322, 322, 364, 364, 460, 460, 478, 478, 484, 484]}, "(0, ζ, 0)": {"ζ = 0": [0, 0, 0, 68, 75, 78, 79, 85, 87, 91, 91, 110, 112, 112, 119, 123, 124, 135, 167, 173, 183, 194, 205, 219, 246, 249, 257, 259, 266, 284, 291, 291, 293, 294, 298, 304, 314, 323, 324, 326, 368, 370, 452, 466, 467, 469, 490, 506], "ζ = 1/4*": [35, 36, 66, 69, 75, 80, 80, 83, 84, 86, 90, 109, 109, 111, 120, 122, 125, 134, 170, 177, 185, 195, 206, 217, 247, 250, 255, 259, 260, 281, 287, 288, 292, 294, 305, 306, 316, 320, 322, 327, 366, 369, 455, 468, 470, 472, 485, 507], "ζ = 1/2": [54, 60, 60, 73, 74, 77, 79, 81, 82, 89, 102, 107, 109, 116, 120, 121, 127, 130, 173, 181, 188, 194, 208, 213, 247, 251, 256, 256, 259, 277, 284, 286, 292, 293, 307, 308, 317, 318, 319, 328, 366, 367, 457, 474, 474, 474, 476, 509]}, "(0, 0, ζ)": {"ζ = 0": [0, 0, 0, 68, 75, 78, 79, 85, 87, 91, 91, 110, 112, 112, 119, 123, 124, 135, 167, 173, 180, 195, 206, 219, 246, 249, 257, 259, 266, 284, 291, 292, 292, 294, 298, 305, 316, 323, 324, 326, 368, 370, 452, 466, 469, 482, 489, 496], "ζ = 1/4*": [37, 37, 70, 74, 75, 78, 82, 82, 85, 86, 90, 105, 111, 112, 116, 118, 121, 140, 171, 176, 185, 196, 204, 214, 249, 253, 257, 261, 268, 279, 283, 287, 295, 299, 301, 302, 316, 322, 323, 325, 366, 373, 456, 465, 472, 481, 492, 498], "ζ = 1/2": [61, 61, 64, 64, 76, 76, 81, 81, 86, 86, 103, 103, 112, 112, 113, 113, 139, 139, 177, 177, 194, 194, 204, 204, 254, 254, 264, 264, 269, 269, 282, 282, 299, 299, 302, 302, 317, 317, 322, 322, 370, 370, 462, 462, 478, 478, 498, 498]}}, "density_of_states": {"bin_width_cm-1": 40, "percent_of_modes": [0, 11, 20, 5, 8, 4, 12, 18, 3, 4, 0, 8, 5]}, "mean_frequency_cm-1": 230, "mean_frequency_by_element_cm-1": {"Cu": 121, "P": 365, "S": 279}, "debye_temperature_of_the_mean_frequency_K": 442, "widest_gap_cm-1": 79, "branch_groups": [{"branches": 18, "range_cm-1": [0, 145], "kinetic_energy_percent": {"Cu": 82, "S": 15}}, {"branches": 6, "range_cm-1": [167, 219], "kinetic_energy_percent": {"S": 50, "Cu": 25, "P": 25}}, {"branches": 16, "range_cm-1": [243, 331], "kinetic_energy_percent": {"S": 88, "Cu": 10}}, {"branches": 2, "range_cm-1": [361, 373], "kinetic_energy_percent": {"S": 99}}, {"branches": 6, "range_cm-1": [452, 509], "kinetic_energy_percent": {"P": 62, "S": 38}}], "zero_point_energy_meV_per_atom": 42.8, "vibrational_free_energy_meV_per_atom": {"50 K": 42, "100 K": 39, "200 K": 24, "298 K": -1, "600 K": -118, "1000 K": -332}, "vibrational_entropy_J_per_K_mol_atoms": {"50 K": 2.9, "100 K": 9.1, "200 K": 20.2, "298 K": 28.5, "600 K": 44.8, "1000 K": 57.3}, "isochoric_heat_capacity_J_per_K_mol_atoms": {"50 K": 5.8, "100 K": 12.4, "200 K": 19.4, "298 K": 22.0, "600 K": 24.1, "1000 K": 24.6}, "isochoric_specific_heat_at_298_K_J_per_g_K": 0.504, "mean_on_site_force_constant_N_per_m": {"Cu": 70, "P": 283, "S": 165}, "rms_displacement_along_one_axis_at_298_K_Å": {"Cu": 0.115, "P": 0.078, "S": 0.087}, "rms_displacement_along_one_axis_at_0_K_Å": {"Cu": 0.051, "P": 0.045, "S": 0.049}, "rms_displacement_by_axis_at_298_K_Å": {"Cu": {"a": 0.12, "b": 0.116, "c": 0.107}, "P": {"a": 0.079, "b": 0.078, "c": 0.075}, "S": {"a": 0.089, "b": 0.089, "c": 0.084}}}, "measured": ["Measured: highest zone-centre phonon 539 cm⁻¹ (298 K, A' mode, IR and Raman)."], "structure": {"cell": {"a": 7.22, "b": 6.291, "c": 6.038}, "sites": [["Cu", "2a", 0, 0.1514, 0], ["Cu", "4b", 0.2471, 0.3248, 0.4924], ["P", "2a", 0, 0.8256, 0.5027], ["S", "2a", 0, 0.1355, 0.6231], ["S", "2a", 0, 0.8213, 0.158], ["S", "4b", 0.2372, 0.668, 0.6183]], "relaxed_in": "r²SCAN", "starting_structure": "a measured one from the Crystallography Open Database"}, "ground_state": {"method": "r²SCAN", "program": "dft", "energy_above_hull_meV_per_atom": 0, "magnetic_order": "none"}, "notes_on_the_results": {"notes": ["The zone's boundary is listed only where a wave doubles the cell. The softest mode there has 65% of its kinetic energy on Cu and 28% on S, and moves the atoms mostly along a. Cu moves furthest."]}, "run_times": {"this_property": ["r²SCAN single point (16 atoms, 128 k-points): 34 s on 4 vCPUs (AMD EPYC).", "r²SCAN single point, 118 runs: from 12 s (16 atoms, 128 k-points) to 53 s (32 atoms, 4×4×4 k-mesh) on 16 vCPUs (AMD EPYC), summing to 63 min.", "r²SCAN DFPT permittivity and Born charges with their ground state (16 atoms, 96 k-points, further k-points of its own for the field's response): 66 s on 16 vCPUs (AMD EPYC).", "phonopy, phonon spectrum and thermal properties from given force constants (16 atoms): 4 s on 4 vCPUs (Intel Xeon).", "phonopy, phonon density of states from given force constants (16 atoms): 1 s on 4 vCPUs (Intel Xeon).", "phonopy, phonon dispersion from given force constants (16 atoms): 1 s on 4 vCPUs (Intel Xeon).", "Together these used 17 vCPU-hours."]}}